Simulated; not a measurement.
{"formula": "WTe1.867S0.133", "space_group": "P6_3/mmc", "property": "random alloy", "of": {"alloy": "W(Te1-xSx)2", "x": 0.067}, "method": {"name": "r²SCAN+rVV10 on a special quasirandom cell of 90 atoms, at 0 K and without the entropy of mixing; the gap is HSE06's without spin–orbit coupling, self-consistent on one k-point, plus what a dense mesh adds in the end members, and with degenerate band edges averaged", "program": "The DFT code, and icet 4.0 for the arrangement", "known_error": "In our tests on 150 semiconductors to which it gave 1 to 4 eV, HSE06 missed the measured gap by 0.3 eV on average, and was up to about 1 eV too narrow in ionic ones."}, "notes": ["The gap with spin–orbit coupling is HSE06's, less the 0.19 eV that the coupling takes from the end members' gaps in r²SCAN+rVV10, in proportion.", "In our tests two codes' mixing energies differed by up to 1.3 meV per atom, which here would be 0.03 eV in the interaction parameter.", "The cell holds only 4 S atoms, so it is a rough stand-in for a random alloy, above all for the bowing.", "The distances are means over each shared site's 3 nearest atoms.", "The formation energy is relative to bcc W, trigonal Te and orthorhombic S₈.", "Coordinates of k are in the reciprocal axes of the conventional cell."], "structure": {"cell": {"a": 3.511, "c": 14.221}, "sites": [["W", "2c", "1/3", "2/3", 0.25], [{"Te": 0.933, "S": 0.067}, "4f", "1/3", "2/3", 0.6245]], "relaxed_in": "r²SCAN+rVV10", "starting_structure": "one between the relaxed WTe2 and WS2, both begun in the structure of WTe2, which is a calculated one from the Materials Project"}, "values": {"band_gap_eV": 1.28, "band_gap_with_spin_orbit_eV": 1.09, "gap_type": "indirect", "valence_top_at": "K", "conduction_bottom_at": "near k = (0.2, 0.19, 0)", "least_direct_gap_eV": 1.4, "bowing_at_this_x_eV": 0.46, "end_members_gaps_in_this_structure_eV": {"WTe2": 1.24, "WS2": 1.63}, "mixing_energy_meV_per_atom": 8.6, "interaction_parameter_eV_per_shared_site": 0.207, "formation_energy_eV_per_atom": -0.131, "density_g_per_cm3": 9.33, "volume_Å3_per_atom": 25.3, "volume_above_vegards_law_percent": 0.7, "mean_nearest_neighbour_distances_Å": {"W–Te": 2.72, "W–S": 2.42}}, "ground_state": {"method": "r²SCAN+rVV10", "program": "dft", "energy_above_hull_meV_per_atom": 37}, "notes_on_the_results": {"notes": ["The bowing is of the gap from K to near k = (0.2, 0.19, 0), which is 1.24 eV in WTe2 and 2.21 in WS2.", "Among measured and predicted phases the hull is of WTe2 (Pmn2_1) and WS2 (P6_3/mmc), and lies 28 meV per atom below the end members in this structure, from which the mixing energy is taken.", "The structure is the supercell's average, in WTe2's symmetry, and the atoms lie up to 0.39 Å from its sites. A learned potential took the relaxation's first steps, and DFT finished it."]}, "run_times": {"this_property": ["r²SCAN+rVV10 single point, 2 runs (6 atoms): 9 s (72 k-points) and 11 s (98 k-points, spin-polarised) on 4 vCPUs (AMD EPYC).", "r²SCAN+rVV10 relaxation, 2 runs (6 atoms): 14 s (363 k-points, 4 steps) and 15 s (98 k-points, 7 steps) on 4 vCPUs (AMD EPYC).", "r²SCAN+rVV10 single point with band energies, 3 runs (6 atoms, 98 k-points): from 8 s (bands at 14 k-points) to 13 s (bands at 53 k-points) on 4 vCPUs (AMD EPYC), summing to 31 s.", "r²SCAN+rVV10+SOC single point with band energies (6 atoms, 72 k-points, bands at 9 k-points): 20 s on 4 vCPUs (AMD EPYC).", "r²SCAN+rVV10+SOC single point with band energies (6 atoms, 72 k-points, with a search for the band edges over many further k-points): 5 s on 16 vCPUs (AMD EPYC).", "The learned potential PET-MAD, first guess at the structure, which DFT may not use (6 atoms): 12 s on 4 vCPUs (Intel Xeon).", "r²SCAN+rVV10 single point, 4 runs (6 atoms): from 7 s to 12 s (both of those: 120 k-points) on 4 vCPUs (Intel Xeon), summing to 38 s.", "r²SCAN+rVV10 relaxation, 4 runs (6 atoms): from 6 s (72 k-points, 5 steps) to 14 s (432 k-points, 4 steps) on 4 vCPUs (Intel Xeon), summing to 44 s.", "r²SCAN+rVV10 relaxation (90 atoms, 2×2×2 k-mesh, 7 steps): 6.3 min on 16 vCPUs (Intel Xeon).", "r²SCAN+rVV10 single point with band energies, 5 runs (6 atoms): from 4 s (15 k-points, bands at 3 k-points) to 9 s (98 k-points, bands at 79 k-points) on 4 vCPUs (Intel Xeon), summing to 30 s.", "r²SCAN+rVV10 single point with band energies (90 atoms, 1 k-point, bands at 8 k-points): 3.5 min on 16 vCPUs (Intel Xeon).", "The learned potential PET-MAD, relaxations of the shaken end members, with the choice of their supercell (90 atoms): 29 s on 4 vCPUs (Intel Xeon).", "HSE06 single point with band energies, 4 runs (6 atoms, bands at 3 k-points): from 18 s to 29 s (both of those: 15 k-points) on 16 vCPUs (Intel Xeon), summing to 96 s.", "icet and the learned potential PET-MAD, search for a special quasirandom structure, and its relaxation to start DFT from (90 atoms): 50 s on 4 vCPUs (Intel Xeon).", "r²SCAN+rVV10+SOC single point with band energies, 2 runs (6 atoms, 15 k-points, bands at 3 k-points): 8 to 13 s each on 4 vCPUs (Intel Xeon).", "HSE06 single point with unfolded bands (90 atoms, 1 k-point, bands at 3 k-points): 58 min on 32 vCPUs (Intel Xeon).", "Together these used 34 vCPU-hours.", "Of these, the runs added for a random alloy's supercell (methods run: r²SCAN+rVV10, a learned potential, HSE06, r²SCAN+rVV10+SOC) used 34 vCPU-hours.", "A calculation may also rest on runs that weren't added for it.", "Its runs, timed or not, include those on its pure end members."]}}